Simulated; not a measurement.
{"subject": "A step of wet etching: the Si–Si bond of Si(OH)–Si at a corner of a ten-atom cage cut from silicon and capped with H, as on a (111) face, attacked in water by HF₂⁻ with NH₄⁺, with 3 further water molecules", "context": "The cluster is a free molecule that stands for one site of silicon, with no lattice to hold it. The etchant is met in buffered HF. Clusters and etchants are crossed systematically, so this needn't be a workable etch, and one step's rate isn't a film's etch rate.", "cluster_smiles": "O[Si:1]12[SiH2][SiH]3[SiH2][SiH]([SiH2][SiH]([SiH2]3)[SiH2:2]1)[SiH2]2", "etchant_smiles": "[F-:3].F.[NH4+]", "numbered_atoms": "1 is the centre, 2 leaves it, and 3 or an atom like it attacks. Protons on N, O, S and halogens are free to move, so the names are of the starting forms.", "total_charge": 0, "method": {"search": "A learned potential (OrbMol-v2), with a correction for the solvent that we fitted to DFT, searched at random for the complexes, intermediates and saddles, with protons passing directly or by way of the other molecules. It kept only paths on which the named etchant breaks the named bond, though a water may bind the centre too, and which leave the cluster's other bonds whole. So an attack by another of the molecules, on another bond or on a capping group may be faster. Most of that search ran on a quicker network that we taught to copy the potential, which then refined the lowest. All structures are closed shells, so no path by way of radicals, or of the solid's own electrons and holes, was searched.", "structures_and_vibrations": "B3LYP-D4 in PySCF, in a C-PCM continuum of water with SMD's radii (but at least 2 Å for metals), then converged the lowest candidates, followed each saddle downhill to both its ends by relaxations in short steps, and gave the vibrations, by differences of its forces. Its basis is def2-SVP on H to F, and def2-TZVP on heavier atoms without the main groups' f functions, with diffuse functions on N, chalcogens and halogens. Every structure, vibration and energy here is from DFT or beyond. ", "energies": "Final energies are single points by PySCF, in the def2-TZVPD basis with density fitting, in SMD's continuum of water at 25 °C, with SMD18's radii for Br and I and at least 2 Å for each metal. Elements past Kr have def2's scalar-relativistic core potentials, and there is no other relativity, no spin–orbit coupling and no counterpoise correction. The second continuum is C-PCM, with 1.2 times the van der Waals radii (1.32 Å for H, and at least 2.4 Å for metals) and no surface tensions. The values in a vacuum are on the same structures. There most ions with two or more negative charges don't bind their last electrons, which only the basis holds in. CCSD(T) is a composite estimate of its basis limit in a vacuum, with ωB97M-V's solvation energy added: Hartree–Fock in quadruple zeta, MP2's correlation extrapolated from triple and quadruple zeta (both by PySCF), and Psi4's DLPNO-CCSD(T) less its local MP2 in triple zeta, with its normal cut-offs, but for a tight one on pairs and looser ones on triples. The bases are jun-cc-pV(n+d)Z for H, B to F and Al to Cl, cc-pwCVnZ for the d block, and aug-cc-pwCVnZ less its highest diffuse shell for the heavier p block, with core potentials from Cu on. The d block's outer cores and the heavier p block's d shells are correlated, and other cores are frozen. On 14 small reactions of ours, the local approximation was 0.014 eV (0.6% of their mean size) from canonical CCSD(T) on average, and at most 0.04 eV (3%), and bound every complex a little too weakly.", "charges_and_bond_orders": "Charges, Wiberg's bond orders (both in intrinsic atomic orbitals) and frontier levels are ωB97M-V's in SMD. Atoms are numbered by their lines in that point's own structure, and angles are in degrees.", "free_energies": "A free energy adds to each method's energy the zero-point and thermal terms of a rigid rotor and harmonic oscillator, with Grimme's free-rotor entropy for soft modes, at 1 mol/L. Each state is the lowest arrangement that was found for it, with no symmetry number or entropy of conformers, so values are for one bond. Changes of conformer and of hydrogen bonds, the moves of protons away from an intermediate's centre or within the reactants' and products' complexes, and a metal's uptake of water are all taken to be fast.", "barriers_and_rates": "The barrier is the largest rise in free energy along the path, from the separate reactants, their complex, or any intermediate that is reached before that rise's top. B3LYP-D4, with estimated thermal terms, judges which minima off the path are so reached. But where such a minimum seemed deep enough to raise the barrier, and its way in lay within about 30 kJ/mol of that top, ωB97M-V at 25 °C settles it for all methods. Every method's barrier is along the path that is lowest by ωB97M-V, which needn't be its own lowest. Rates are Eyring's, with no tunnelling or recrossing. The continuum is that of pure water at 25 °C at every temperature, which is a rough stand-in for a hot or concentrated bath, and its own entropy is counted in the energy. Bringing molecules together costs a gas's entropy here, so a barrier from the separate reactants probably grows too fast with temperature, by roughly 15 kJ/mol in 100 K, and these rates give no reliable activation energy."}, "known_errors": "These calculations missed their check against measurements, in every method. On 31 measured rates of molecules in water, ωB97M-V's barriers are 13 kJ/mol (17%) off on average, which is over a hundredfold in rate. It orders 49 of 53 clearly different pairs of molecules' rates rightly, but its differences are about as far off as the measured ones are large. Against 19 etch rates of Si, Ge and their compounds, each taken as one site's barrier, it's 27 kJ/mol (30%) off, and orders only 16 of 21 clear pairs rightly, so it doesn't predict selectivities. Its 22 activation energies are 30 kJ/mol (51%) too low on average. No molecule tested an oxidation, fluoride's attack on Si, or any bond of Si or Ge but Si–O, and nothing tested HfO₂, ZrO₂, a low-k film or any III–V compound but AlN. For Si–Si and Si–H bonds, ωB97M-V's barriers are 4 kJ/mol (5%) off on average against five etch rates of silicon, in baths with no oxidant. In our own tests, three new searches in place of the one, with an earlier and less thorough way of following them up, moved 102 barriers by 4 kJ/mol (6%) on average, 13 of them by over 10, and by at most 26. Converging and vibrating the structures again in a triple-zeta basis on every atom moved 21 smaller cases' barriers by 1.2 kJ/mol (1.4%) on average, and by at most 4. The forces leave out the grid's response. Adding it, on a finer grid, moved 34 structures' free energies by 0.3 kJ/mol on average (0.4% of a typical barrier), and by at most 3.", "separate_reactants": {"about": "The zero of every level is the cluster alone at 1 mol/L, and the etchant together with its waters at 1 mol/L, each in the continuum. That leaves out the coming together of HF₂⁻ and NH₄⁺ from a dilute bath, whose free energy is +11 kJ/mol by ωB97M-V at 1 mol/L, from three waters round each.", "cluster": {"centre": "Si2", "centre's_charge": 0.55, "centre's_neighbours": [{"atoms": "Si2–Si10", "group": "SiH₂(Si), which leaves", "length_ang": 2.346, "bond_order": 0.97, "charge": 0.21}, {"atoms": "Si2–O1", "group": "OH", "length_ang": 1.681, "bond_order": 0.74, "charge": -0.9, "hydrogen_bonds_accepted": 0, "angle_from_the_leaving_atom": 106}, {"atoms": "Si2–Si3", "group": "SiH₂(Si)", "length_ang": 2.354, "bond_order": 0.95, "charge": 0.19, "angle_from_the_leaving_atom": 109}, {"atoms": "Si2–Si11", "group": "SiH₂(Si)", "length_ang": 2.354, "bond_order": 0.95, "charge": 0.19, "angle_from_the_leaving_atom": 109}], "highest_filled_eV": -9.051, "lowest_empty_eV": 0.163}, "etchant_with_its_waters": {"molecules": "HF₂⁻ + NH₄⁺ + 3 H₂O", "highest_filled_eV": -11.541}}, "mechanism": "associative: the centre takes a new group, and the bond breaks afterwards", "lowest_path_found": [{"point": "the reactants' complex", "molecules": "Si₁₀H₁₆O + HF₂⁻ + NH₄⁺ + 3 H₂O", "free_energy_at_25_C_kJ_per_mol": {"ωB97M-V": 17.8, "PBE0-D3(BJ)": 10.3, "r²SCAN-D4": 13.5, "LC-ωPBE-D3(BJ)": 15.0, "ωB97M-V in C-PCM": 19.2}, "energy_without_thermal_terms_by_ωB97M-V_kJ_per_mol": -39.5, "centre": "Si2", "centre's_charge": 0.54, "centre's_neighbours": [{"atoms": "Si2–Si10", "group": "SiH₂(Si), which leaves", "length_ang": 2.354, "bond_order": 0.95, "charge": 0.18}, {"atoms": "Si2–O1", "group": "OH", "length_ang": 1.673, "bond_order": 0.75, "charge": -0.89, "hydrogen_bonds_accepted": 1, "angle_from_the_leaving_atom": 112}, {"atoms": "Si2–Si3", "group": "SiH₂(Si)", "length_ang": 2.349, "bond_order": 0.97, "charge": 0.2, "angle_from_the_leaving_atom": 109}, {"atoms": "Si2–Si11", "group": "SiH₂(Si)", "length_ang": 2.355, "bond_order": 0.94, "charge": 0.19, "angle_from_the_leaving_atom": 108}]}, {"point": "saddle 1", "what": "Between the two ends of its descents, Si2–F12 forms.", "unstable_mode_per_cm": "100i", "that_mode_mostly_changes": ["Si2–F12"], "free_energy_at_25_C_kJ_per_mol": {"ωB97M-V": 53.4, "PBE0-D3(BJ)": 58.5, "r²SCAN-D4": 51.8, "LC-ωPBE-D3(BJ)": 60.6, "ωB97M-V in C-PCM": 57.4}, "energy_without_thermal_terms_by_ωB97M-V_kJ_per_mol": -8.9, "centre": "Si2", "centre's_charge": 0.67, "centre's_neighbours": [{"atoms": "Si2–Si10", "group": "SiH₂(Si), which leaves", "length_ang": 2.348, "bond_order": 0.94, "charge": 0.21}, {"atoms": "Si2–O1", "group": "OH", "length_ang": 1.688, "bond_order": 0.71, "charge": -0.86, "hydrogen_bonds_accepted": 1, "angle_from_the_leaving_atom": 118}, {"atoms": "Si2–Si3", "group": "SiH₂(Si)", "length_ang": 2.352, "bond_order": 0.93, "charge": 0.18, "angle_from_the_leaving_atom": 121}, {"atoms": "Si2–Si11", "group": "SiH₂(Si)", "length_ang": 2.418, "bond_order": 0.85, "charge": 0.1, "angle_from_the_leaving_atom": 98}, {"atoms": "Si2–F12", "group": "F", "length_ang": 2.188, "bond_order": 0.17, "charge": -0.66, "hydrogen_bonds_accepted": 2, "angle_from_the_leaving_atom": 83}]}, {"point": "intermediate 1", "what": "an adduct", "molecules": "Si₁₀H₁₆OF⁻ + HF + NH₄⁺ + 3 H₂O", "free_energy_at_25_C_kJ_per_mol": {"ωB97M-V": 43.8, "PBE0-D3(BJ)": 47.6, "r²SCAN-D4": 43.2, "LC-ωPBE-D3(BJ)": 53.5, "ωB97M-V in C-PCM": 46.5}, "energy_without_thermal_terms_by_ωB97M-V_kJ_per_mol": -19.7, "centre": "Si2", "centre's_charge": 0.8, "centre's_neighbours": [{"atoms": "Si2–Si10", "group": "SiH₂(Si), which leaves", "length_ang": 2.48, "bond_order": 0.77, "charge": 0.04}, {"atoms": "Si2–O1", "group": "OH", "length_ang": 1.72, "bond_order": 0.66, "charge": -0.86, "hydrogen_bonds_accepted": 1, "angle_from_the_leaving_atom": 87}, {"atoms": "Si2–Si3", "group": "SiH₂(Si)", "length_ang": 2.358, "bond_order": 0.92, "charge": 0.17, "angle_from_the_leaving_atom": 94}, {"atoms": "Si2–Si11", "group": "SiH₂(Si)", "length_ang": 2.362, "bond_order": 0.91, "charge": 0.16, "angle_from_the_leaving_atom": 94}, {"atoms": "Si2–F13", "group": "F", "length_ang": 1.852, "bond_order": 0.34, "charge": -0.65, "hydrogen_bonds_accepted": 1, "angle_from_the_leaving_atom": 173}]}, {"point": "held point 1", "what": "No lower saddle was found for this part, in which Si2–Si10 breaks and H41 moves from O15 to F13. In its place this is the structure relaxed with Si2–Si10 held apart, from which DFT falls to the bonded side when it's let go.", "force_left_on_that_bond_eV_per_ang": 0.15, "free_energy_at_25_C_kJ_per_mol": {"ωB97M-V": 66.9, "PBE0-D3(BJ)": 76.1, "r²SCAN-D4": 72.3, "LC-ωPBE-D3(BJ)": 90.2, "ωB97M-V in C-PCM": 70.9}, "energy_without_thermal_terms_by_ωB97M-V_kJ_per_mol": 8.2, "centre": "Si2", "centre's_charge": 1.1, "centre's_neighbours": [{"atoms": "Si2–Si10", "group": "SiH₂(Si), which leaves", "length_ang": 3.815, "bond_order": 0.07, "charge": -0.37}, {"atoms": "Si2–O1", "group": "OH", "length_ang": 1.655, "bond_order": 0.78, "charge": -0.87, "hydrogen_bonds_accepted": 1, "angle_from_the_leaving_atom": 87}, {"atoms": "Si2–Si3", "group": "SiH₂(Si)", "length_ang": 2.359, "bond_order": 0.93, "charge": 0.16, "angle_from_the_leaving_atom": 73}, {"atoms": "Si2–Si11", "group": "SiH₂(Si)", "length_ang": 2.352, "bond_order": 0.94, "charge": 0.17, "angle_from_the_leaving_atom": 72}, {"atoms": "Si2–F12", "group": "F", "length_ang": 1.657, "bond_order": 0.57, "charge": -0.6, "hydrogen_bonds_accepted": 0, "angle_from_the_leaving_atom": 168}]}, {"point": "intermediate 2", "what": "an intermediate with the bond broken and a new group on the centre", "molecules": "Si₁₀H₁₆OF⁻ + HF + NH₄⁺ + 3 H₂O", "free_energy_at_25_C_kJ_per_mol": {"ωB97M-V": 56.7, "PBE0-D3(BJ)": 59.6, "r²SCAN-D4": 58.7, "LC-ωPBE-D3(BJ)": 75.1, "ωB97M-V in C-PCM": 61.3}, "energy_without_thermal_terms_by_ωB97M-V_kJ_per_mol": -1.9, "centre": "Si2", "centre's_charge": 1.01, "centre's_neighbours": [{"atoms": "Si2–Si10", "group": "SiH₂(Si), which leaves", "length_ang": 3.007, "bond_order": 0.31, "charge": -0.2}, {"atoms": "Si2–O1", "group": "OH", "length_ang": 1.673, "bond_order": 0.73, "charge": -0.88, "hydrogen_bonds_accepted": 1, "angle_from_the_leaving_atom": 86}, {"atoms": "Si2–Si3", "group": "SiH₂(Si)", "length_ang": 2.337, "bond_order": 0.94, "charge": 0.17, "angle_from_the_leaving_atom": 78}, {"atoms": "Si2–Si11", "group": "SiH₂(Si)", "length_ang": 2.333, "bond_order": 0.95, "charge": 0.18, "angle_from_the_leaving_atom": 79}, {"atoms": "Si2–F12", "group": "F", "length_ang": 1.699, "bond_order": 0.49, "charge": -0.64, "hydrogen_bonds_accepted": 0, "angle_from_the_leaving_atom": 175}]}, {"point": "saddle 2", "what": "Between the two ends of its descents, H18 moves from O1 to Si10 and H39 moves from F13 to O15.", "unstable_mode_per_cm": "615i", "that_mode_mostly_changes": ["O1–H18", "Si10–H18"], "free_energy_at_25_C_kJ_per_mol": {"ωB97M-V": 75.5, "PBE0-D3(BJ)": 75.1, "r²SCAN-D4": 63.5, "LC-ωPBE-D3(BJ)": 95.0, "ωB97M-V in C-PCM": 77.6}, "energy_without_thermal_terms_by_ωB97M-V_kJ_per_mol": 27.4, "centre": "Si2", "centre's_charge": 1.13, "centre's_neighbours": [{"atoms": "Si2–Si10", "group": "SiH₂(Si), which leaves", "length_ang": 4.102, "bond_order": 0, "charge": -0.15}, {"atoms": "Si2–O1", "group": "OH", "length_ang": 1.637, "bond_order": 0.8, "charge": -0.91, "hydrogen_bonds_accepted": 2, "angle_from_the_leaving_atom": 41}, {"atoms": "Si2–Si3", "group": "SiH₂(Si)", "length_ang": 2.371, "bond_order": 0.92, "charge": 0.14, "angle_from_the_leaving_atom": 76}, {"atoms": "Si2–Si11", "group": "SiH₂(Si)", "length_ang": 2.351, "bond_order": 0.93, "charge": 0.15, "angle_from_the_leaving_atom": 113}, {"atoms": "Si2–F12", "group": "F", "length_ang": 1.646, "bond_order": 0.6, "charge": -0.59, "hydrogen_bonds_accepted": 0, "angle_from_the_leaving_atom": 134}], "other_changing_bonds": [{"atoms": "O1–H18", "length_ang": 1.157, "bond_order": 0.46}, {"atoms": "Si10–H18", "length_ang": 1.906, "bond_order": 0.44}, {"atoms": "F13–H39", "length_ang": 1.073, "bond_order": 0.48}, {"atoms": "O15–H39", "length_ang": 1.297, "bond_order": 0.34}]}, {"point": "the products' complex", "molecules": "Si₁₀H₁₇OF + F⁻ + NH₄⁺ + 3 H₂O", "free_energy_at_25_C_kJ_per_mol": {"ωB97M-V": -63.1, "PBE0-D3(BJ)": -41.0, "r²SCAN-D4": -52.8, "LC-ωPBE-D3(BJ)": -50.8, "ωB97M-V in C-PCM": -54.0}, "energy_without_thermal_terms_by_ωB97M-V_kJ_per_mol": -114.0, "centre": "Si2", "centre's_charge": 1.13, "centre's_neighbours": [{"atoms": "Si2–Si10", "group": "SiH₃(Si), which leaves", "length_ang": 4.308, "bond_order": 0, "charge": 0.41}, {"atoms": "Si2–O1", "group": "OH", "length_ang": 1.636, "bond_order": 0.82, "charge": -0.9, "hydrogen_bonds_accepted": 1}, {"atoms": "Si2–Si3", "group": "SiH₂(Si)", "length_ang": 2.367, "bond_order": 0.92, "charge": 0.15}, {"atoms": "Si2–Si11", "group": "SiH₂(Si)", "length_ang": 2.363, "bond_order": 0.94, "charge": 0.16}, {"atoms": "Si2–F12", "group": "F", "length_ang": 1.648, "bond_order": 0.58, "charge": -0.6, "hydrogen_bonds_accepted": 0}]}], "barrier": {"at_25_C_kJ_per_mol": {"ωB97M-V": 75.5, "PBE0-D3(BJ)": 76.1, "r²SCAN-D4": 72.3, "LC-ωPBE-D3(BJ)": 95.0, "ωB97M-V in C-PCM": 77.6}, "range_over_the_methods_kJ_per_mol": 22.7, "that_range_as_percent_of_ωB97M-V's_barrier": 30, "by_ωB97M-V_it_runs": "from the separate reactants to saddle 2", "its_parts_by_ωB97M-V_kJ_per_mol": {"energy_in_a_vacuum": 22.2, "the_continuum": 5.2, "zero_point_energy": -6.3, "thermal_enthalpy": -0.4, "minus_T_times_entropy": 54.8}, "the_same_rise_by_the_structures'_B3LYP-D4_kJ_per_mol": 83.5}, "rates": [{"celsius": 25, "barrier_by_ωB97M-V_kJ_per_mol": 75.5, "log10_of_the_rate_per_second_with_1_mol_per_L_of_etchant_with_its_parts_together": {"ωB97M-V": -0.4, "PBE0-D3(BJ)": -0.5, "r²SCAN-D4": 0.1, "LC-ωPBE-D3(BJ)": -3.8, "ωB97M-V in C-PCM": -0.8}}, {"celsius": 80, "barrier_by_ωB97M-V_kJ_per_mol": 86.4, "log10_of_the_rate_per_second_with_1_mol_per_L_of_etchant_with_its_parts_together": {"ωB97M-V": 0.1, "PBE0-D3(BJ)": 0.0, "r²SCAN-D4": 0.6, "LC-ωPBE-D3(BJ)": -2.8, "ωB97M-V in C-PCM": -0.2}}], "net_reaction": {"about": "That bond's reaction with the neutral reagent, between separate molecules in the continuum with no explicit water, each at 1 mol/L but for water, which is pure. Against eight measured equilibria, ωB97M-V's net reactions are 28 kJ/mol (109%) too favourable for the four in which HF replaces a borate's OH, and 6 (47%) off on average for the rest. Against the NBS tables (Wagman et al., J. Phys. Chem. Ref. Data 11, Suppl. 2, 1982), ωB97M-V in SMD hydrates a lone HF 14 kJ/mol (43%) too weakly, and a water 4 kJ/mol (16%) too strongly, which by itself makes the side with HF too high.", "smiles": "F + O[Si]12[SiH2][SiH]3[SiH2][SiH]([SiH2][SiH]([SiH2]3)[SiH2]1)[SiH2]2 >> O[Si]1(F)[SiH2][SiH]2[SiH2][SiH]([SiH3])[SiH2][SiH]([SiH2]2)[SiH2]1", "free_energy_at_25_C_kJ_per_mol": {"ωB97M-V": -91.9, "PBE0-D3(BJ)": -67.5, "r²SCAN-D4": -83.9, "LC-ωPBE-D3(BJ)": -76.0, "CCSD(T)": -79.9, "ωB97M-V in C-PCM": -90.2}, "energy_without_thermal_terms_by_ωB97M-V_kJ_per_mol": -122.4}, "other_saddles_or_held_points": {"about": "These are the structures' own B3LYP-D4 energies, with no thermal terms, above the reactants' complex. None is on the paths above.", "list": [{"between": ["the reactants' complex", "an adduct"], "is_a_saddle": true, "energy_kJ_per_mol": 77.2, "changing_bonds_ang": ["O–H 1.53", "Si–F 2.05", "F–H 1.51", "O–H 1.03", "O–H 1.02"]}, {"between": ["the products' complex", "intermediate 1"], "is_a_saddle": true, "energy_kJ_per_mol": 98.5, "changing_bonds_ang": ["O–H 1.04", "O–H 1.47", "Si–Si 3.80", "Si–H 2.17", "F–H 0.99"]}, {"between": ["intermediate 2", "an adduct"], "is_a_saddle": false, "energy_kJ_per_mol": 102.1, "changing_bonds_ang": ["Si–Si 3.82"]}]}, "starts_in_the_search": 9759, "series": ["A bond at a corner of a ten-atom cage cut from silicon and capped with H, as on a (111) face, in which what changes is the centre's groups", "Si–Si bonds of a centre with OH in cages cut from silicon, in which what changes is the site", "M(OH)–M′ in a ten-atom cage, as on a (111) face, in which what changes is the elements", "Si(OH)–Si at a corner of a ten-atom cage cut from silicon and capped with H, as on a (111) face with each etchant"], "structures_ang": {"the separate cluster": ["O -0.204 -1.137 -3.693", "Si -0.153 -0.662 -2.081", "Si -1.852 0.890 -1.586", "Si -1.662 1.619 0.638", "Si -1.861 -0.221 2.080", "Si -0.174 -1.782 1.607", "Si 1.921 -0.771 1.915", "Si 2.133 1.068 0.473", "Si 0.438 2.621 0.945", "Si 1.940 0.347 -1.755", "Si -0.368 -2.497 -0.622", "H -1.012 -1.572 -4.009", "H -1.753 2.056 -2.509", "H -3.186 0.258 -1.796", "H -2.740 2.609 0.932", "H -3.199 -0.854 1.909", "H -1.745 0.231 3.494", "H -0.305 -2.957 2.518", "H 2.060 -0.318 3.327", "H 3.004 -1.756 1.640", "H 3.468 1.706 0.664", "H 0.571 3.803 0.047", "H 0.571 3.095 2.350", "H 3.023 -0.627 -2.067", "H 2.088 1.509 -2.676", "H 0.688 -3.506 -0.920", "H -1.691 -3.151 -0.827"], "the reactants' complex": ["O -0.648 -0.489 -1.946", "Si 0.540 -0.238 -0.795", "Si 0.903 2.078 -0.638", "Si 2.572 2.527 0.950", "Si 4.569 1.472 0.310", "Si 4.232 -0.846 0.172", "Si 3.558 -1.652 2.270", "Si 1.555 -0.610 2.909", "Si 1.894 1.708 3.042", "Si -0.110 -1.056 1.315", "Si 2.553 -1.291 -1.410", "F -4.482 -1.936 -1.388", "F -4.952 -0.324 -2.969", "N -2.790 1.330 -2.256", "O -4.309 -0.737 0.984", "O -3.241 1.734 0.492", "O -2.001 -2.747 -1.779", "H -1.136 -1.366 -1.925", "H -0.363 2.758 -0.244", "H 1.310 2.615 -1.967", "H 2.786 4.002 1.031", "H 5.017 2.000 -1.009", "H 5.634 1.770 1.308", "H 5.501 -1.514 -0.242", "H 4.617 -1.375 3.281", "H 3.361 -3.127 2.206", "H 1.121 -1.130 4.239", "H 0.633 2.381 3.463", "H 2.937 2.011 4.062", "H -0.345 -2.525 1.239", "H -1.385 -0.415 1.742", "H 2.340 -2.763 -1.512", "H 2.987 -0.805 -2.750", "H -4.754 -1.076 -2.248", "H -3.613 0.831 -2.640", "H -1.965 0.691 -2.269", "H -2.596 2.170 -2.809", "H -2.978 1.586 -1.257", "H -4.360 -1.219 0.122", "H -3.684 -1.247 1.522", "H -2.368 1.759 0.913", "H -3.607 0.840 0.716", "H -1.985 -3.289 -2.583", "H -2.950 -2.488 -1.654"], "saddle 1": ["O 0.846 1.944 0.604", "Si 0.369 0.340 0.378", "Si -1.540 -0.035 -0.943", "Si -2.353 -2.227 -0.685", "Si -3.357 -2.374 1.429", "Si -1.743 -1.850 3.047", "Si -0.156 -3.572 2.960", "Si 0.938 -3.462 0.889", "Si -0.607 -3.785 -0.847", "Si 1.964 -1.354 0.692", "Si -0.711 0.203 2.537", "F 1.355 0.555 -1.564", "F -1.454 4.040 -1.725", "N 0.534 2.552 -3.091", "O -1.077 3.767 0.632", "O 2.631 3.389 -0.864", "O 3.869 1.178 -1.910", "H 1.498 2.365 -0.014", "H -2.622 0.878 -0.465", "H -1.368 0.245 -2.395", "H -3.365 -2.509 -1.747", "H -4.500 -1.419 1.493", "H -3.903 -3.742 1.661", "H -2.382 -1.828 4.398", "H -0.811 -4.899 3.137", "H 0.849 -3.421 4.051", "H 1.985 -4.525 0.814", "H 0.078 -3.641 -2.164", "H -1.158 -5.168 -0.782", "H 2.675 -1.096 1.981", "H 3.010 -1.440 -0.363", "H 0.252 0.472 3.652", "H -1.771 1.252 2.677", "H -1.323 3.922 -0.708", "H 0.854 1.739 -2.491", "H 0.155 2.204 -3.978", "H 1.330 3.167 -3.286", "H -0.200 3.094 -2.596", "H -1.849 3.379 1.075", "H -0.354 3.078 0.699", "H 3.186 3.870 -0.231", "H 3.226 2.715 -1.273", "H 2.948 0.818 -1.822", "H 4.052 1.184 -2.862"], "intermediate 1": ["O -1.682 -1.503 -1.249", "Si -1.227 -0.728 0.217", "Si -1.755 -1.785 2.258", "Si -0.333 -1.171 4.029", "Si -0.032 1.155 4.067", "Si 1.053 1.862 2.112", "Si 3.081 0.715 1.859", "Si 2.590 -1.567 1.654", "Si 1.739 -2.227 3.735", "Si 0.957 -1.878 -0.016", "Si -0.270 1.432 0.215", "F 0.049 2.986 -3.648", "F -2.907 0.051 0.197", "N 1.741 0.745 -3.428", "O -0.535 -0.886 -3.594", "O -1.804 1.509 -3.825", "O -3.593 1.668 -1.827", "H -2.610 -1.338 -1.483", "H -3.158 -1.555 2.714", "H -1.614 -3.264 2.091", "H -0.944 -1.603 5.323", "H 0.769 1.544 5.263", "H -1.355 1.835 4.183", "H 1.311 3.331 2.204", "H 3.769 1.220 0.635", "H 3.988 0.972 3.014", "H 3.853 -2.318 1.379", "H 2.675 -1.869 4.840", "H 1.543 -3.704 3.784", "H 0.805 -3.370 -0.116", "H 1.668 -1.511 -1.287", "H 0.644 1.577 -0.954", "H -1.262 2.542 0.097", "H -2.451 1.559 -3.067", "H 1.296 1.682 -3.488", "H 2.228 0.650 -2.530", "H 0.984 0.025 -3.493", "H 2.413 0.625 -4.193", "H -0.904 -1.208 -2.729", "H -0.654 -1.607 -4.231", "H -0.803 2.354 -3.705", "H -1.412 0.598 -3.798", "H -4.466 1.386 -2.139", "H -3.384 1.071 -1.070"], "held point 1": ["O 0.196 -1.224 2.055", "Si 1.389 -0.794 0.992", "Si 1.579 1.532 0.642", "Si 2.499 2.083 -1.451", "Si 3.849 0.297 -2.151", "Si 2.499 -1.541 -2.697", "Si 0.951 -0.915 -4.343", "Si -0.466 0.761 -3.524", "Si 0.921 2.605 -3.111", "Si -1.386 0.204 -1.428", "Si 1.380 -2.335 -0.786", "F 2.811 -1.144 1.768", "F -3.824 -1.104 2.449", "N -2.268 1.259 1.813", "O -2.143 -2.217 1.185", "O -2.692 -0.956 4.978", "O -0.619 0.428 3.952", "H -2.184 -1.916 0.258", "H 2.566 2.007 1.664", "H 0.317 2.265 0.914", "H 3.378 3.272 -1.227", "H 4.648 0.697 -3.344", "H 4.810 -0.071 -1.072", "H 3.366 -2.648 -3.203", "H 0.173 -2.128 -4.733", "H 1.701 -0.480 -5.559", "H -1.368 1.135 -4.665", "H 1.670 3.079 -4.313", "H 0.123 3.770 -2.625", "H -2.504 1.244 -1.461", "H -2.236 -1.000 -1.826", "H 0.008 -2.794 -1.121", "H 2.126 -3.529 -0.283", "H -3.202 -1.025 4.143", "H -1.601 1.169 2.608", "H -3.072 0.638 1.995", "H -1.801 0.950 0.935", "H -2.582 2.230 1.710", "H -1.263 -1.886 1.520", "H -0.038 -0.609 2.809", "H -3.093 -1.614 1.875", "H -3.280 -0.497 5.597", "H -1.326 -0.037 4.473", "H -0.013 0.837 4.588"], "intermediate 2": ["O 0.151 -0.764 2.045", "Si 1.381 -0.376 0.978", "Si 1.572 1.890 0.439", "Si 2.449 2.257 -1.714", "Si 3.924 0.515 -2.251", "Si 2.743 -1.493 -2.517", "Si 1.079 -1.221 -4.148", "Si -0.414 0.407 -3.371", "Si 0.796 2.413 -3.374", "Si -0.778 -0.058 -1.090", "Si 1.842 -2.163 -0.449", "F 2.700 -0.514 2.039", "F -4.070 -0.463 2.173", "N -2.046 -2.372 1.612", "O -2.865 1.488 1.591", "O -2.875 -0.538 4.695", "O -1.072 1.111 3.530", "H -2.130 1.500 2.266", "H 2.505 2.583 1.388", "H 0.264 2.586 0.591", "H 3.229 3.531 -1.664", "H 4.649 0.840 -3.514", "H 4.951 0.366 -1.180", "H 3.706 -2.552 -2.948", "H 0.392 -2.532 -4.347", "H 1.714 -0.869 -5.452", "H -1.553 0.524 -4.339", "H 1.448 2.718 -4.681", "H -0.090 3.572 -3.057", "H -1.777 1.050 -0.780", "H -1.739 -1.229 -1.149", "H 0.624 -2.994 -0.665", "H 2.850 -3.083 0.174", "H -3.444 -0.203 5.404", "H -2.062 -2.723 0.649", "H -2.080 -3.165 2.262", "H -2.867 -1.759 1.770", "H -1.168 -1.812 1.769", "H -2.431 1.353 0.721", "H -0.218 -0.039 2.613", "H -3.541 0.437 1.874", "H -3.448 -0.574 3.902", "H -1.674 0.587 4.121", "H -0.625 1.770 4.084"], "saddle 2": ["O 0.693 -1.234 0.237", "Si 0.595 -1.520 -1.372", "Si 2.063 -0.173 -2.657", "Si 1.180 1.847 -3.483", "Si -1.072 1.617 -4.094", "Si -2.272 0.847 -2.231", "Si -1.925 2.214 -0.339", "Si 0.240 3.049 0.084", "Si 1.235 3.628 -1.958", "Si 1.637 1.501 1.199", "Si -1.662 -1.413 -2.019", "F 1.127 -3.062 -1.595", "F 2.076 -2.236 3.961", "N 0.015 -0.371 4.145", "O 1.329 -3.246 1.952", "O -1.243 -3.912 2.440", "O -1.462 -1.232 1.918", "H 1.181 -0.249 0.600", "H 2.415 -1.003 -3.847", "H 3.323 0.074 -1.902", "H 1.986 2.200 -4.691", "H -1.581 2.944 -4.543", "H -1.241 0.661 -5.224", "H -3.734 0.887 -2.539", "H -2.434 1.475 0.855", "H -2.858 3.365 -0.536", "H -0.012 4.345 0.795", "H 2.649 4.047 -1.729", "H 0.547 4.775 -2.621", "H 2.976 2.191 1.073", "H 1.296 1.823 2.640", "H -2.504 -2.120 -1.014", "H -1.865 -2.068 -3.342", "H 0.814 -1.038 4.179", "H -0.496 -0.389 5.034", "H 0.376 0.576 3.976", "H -0.618 -0.642 3.355", "H -2.188 -0.684 1.584", "H 1.751 -2.702 3.052", "H 0.416 -3.604 2.130", "H -1.655 -4.474 1.767", "H -1.532 -2.994 2.228", "H -0.746 -1.185 1.236", "H 1.177 -2.516 1.295"], "the products' complex": ["O 2.478 -0.876 0.395", "Si 1.098 -1.679 0.039", "Si 0.035 -0.835 -1.900", "Si -2.263 -1.345 -1.994", "Si -2.805 -3.086 -0.518", "Si -2.408 -2.412 1.694", "Si -3.650 -0.484 2.190", "Si -3.126 1.280 0.732", "Si -3.511 0.574 -1.474", "Si -0.913 2.001 1.026", "Si -0.117 -1.991 2.042", "F 1.501 -3.213 -0.410", "F 3.694 0.219 -1.448", "N 2.533 2.590 -1.345", "O 2.733 0.835 2.549", "O 3.821 -1.478 -3.456", "O 2.564 3.294 1.379", "H -0.607 3.131 0.112", "H 0.711 -1.461 -3.072", "H 0.219 0.637 -2.003", "H -2.593 -1.760 -3.388", "H -1.985 -4.289 -0.833", "H -4.239 -3.451 -0.680", "H -2.828 -3.499 2.626", "H -3.386 -0.078 3.599", "H -5.103 -0.790 2.067", "H -4.022 2.435 1.032", "H -4.963 0.279 -1.633", "H -3.157 1.663 -2.427", "H -0.680 2.428 2.429", "H 0.028 0.897 0.718", "H 0.494 -3.163 2.730", "H 0.051 -0.804 2.924", "H 3.021 3.284 -1.920", "H 3.007 1.646 -1.434", "H 1.562 2.517 -1.667", "H 2.544 2.894 -0.341", "H 2.635 2.421 1.844", "H 2.636 0.195 1.805", "H 1.960 0.677 3.112", "H 2.905 -1.720 -3.657", "H 3.750 -0.832 -2.707", "H 3.365 3.779 1.628", "H 3.011 -0.431 -0.367"]}, "run_times": ["search by a learned potential (OrbMol-v2) plus a model of solvation (44 atoms): 1,032 s on 32 vCPUs (AMD EPYC).", "convergence of saddles, with the descents to their ends, by B3LYP-D4 in C-PCM water, in PySCF, 7 runs (44 atoms): 1,398 to 10,078 s each on 32 vCPUs (AMD EPYC, Intel Xeon).", "relaxation of the lowest candidates by B3LYP-D4 in C-PCM water, in PySCF, 5 runs (44 atoms): 706 to 2,906 s each on 32 vCPUs (AMD EPYC, Intel Xeon).", "vibrations by B3LYP-D4 in C-PCM water, in PySCF, 23 runs (27 to 44 atoms): 783 to 3,439 s each on 32 vCPUs (AMD EPYC, Intel Xeon).", "def2-TZVPD single points in PySCF, in four functionals in SMD water, and in ωB97M-V also in C-PCM and a vacuum, 11 runs (44 atoms): 1,396 to 1,837 s each on 16 vCPUs (AMD EPYC, Intel Xeon).", "search by a learned potential (OrbMol-v2) plus a model of solvation, 3 runs (17 to 29 atoms): 60 to 483 s each on 16 vCPUs (AMD EPYC).", "relaxation of the lowest candidates by B3LYP-D4 in C-PCM water, in PySCF, 2 runs (27 to 29 atoms): 78 to 715 s each on 16 vCPUs (AMD EPYC).", "relaxation of the lowest candidates by B3LYP-D4 in C-PCM water, in PySCF, 2 runs (2 to 17 atoms): 12 to 150 s each on 4 vCPUs (AMD EPYC).", "vibrations by B3LYP-D4 in C-PCM water, in PySCF (17 atoms): 161 s on 16 vCPUs (AMD EPYC).", "search by a learned potential (OrbMol-v2) plus a model of solvation (2 atoms): 11 s on 4 vCPUs (AMD EPYC).", "vibrations by B3LYP-D4 in C-PCM water, in PySCF (2 atoms): 7 s on 4 vCPUs (AMD EPYC).", "def2-TZVPD single points in PySCF, in four functionals in SMD water, and in ωB97M-V also in C-PCM and a vacuum, 2 runs (27 to 29 atoms): 598 to 718 s each on 8 vCPUs (AMD EPYC).", "def2-TZVPD single points in PySCF, in four functionals in SMD water, and in ωB97M-V also in C-PCM and a vacuum, 2 runs (2 to 17 atoms): 11 to 171 s each on 4 vCPUs (AMD EPYC)."]}